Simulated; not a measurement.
{"formula": "Y4O4S3", "space_group": "Amm2", "property": "electronic permittivity and Born charges", "method": {"name": "HSE06 perturbation theory, with the ions held, on the structure from r²SCAN", "program": "dft", "known_error": "In our tests of HSE06 on 19 crystals without moments, the electronic permittivity was typically 2% from the measured one, and at worst 35% too low."}, "notes": ["The indices and the reflectance, at normal incidence, hold well below the gap and above the vibrations, and the polarisability is by Clausius and Mossotti's relation. A single permittivity is a mean over directions, and the single index and the reflectance follow from the mean electronic permittivity. The principal indices are listed lowest first, and the birefringence is their spread.", "Tensors have x along a and y in the plane of a and b, and a Born tensor is that of the atom at its site's listed position, with a row for each direction of the field. An element's sites are numbered in the structure's order.", "The structure's stability wasn't tested in HSE06.", "The remaining notes are on the crystal's structure and ground state.", "The gap in r²SCAN is typically 20 to 30% too narrow, by our tests."], "values": {"electronic_permittivity": 5.17, "refractive_index": 2.27, "principal_refractive_indices": [2.066, 2.178, 2.546], "birefringence": 0.48, "reflectance_below_the_gap": 0.151, "electronic_polarisability_Å3_per_formula_unit": 25.8, "electronic_permittivity_tensor": [[6.48, 0, 0], [0, 4.74, 0], [0, 0, 4.27]], "born_charges_e": [{"site": "Y1", "mean": 3.91, "tensor": [[3.76, 0, 0], [0, 4.24, 0], [0, 0, 3.71]]}, {"site": "Y2", "mean": 3.7, "tensor": [[3.21, 0, 0], [0, 4.21, 0], [0, 0, 3.68]]}, {"site": "Y3", "mean": 3.89, "tensor": [[4.04, 0, 0.07], [0, 4.19, 0], [-0.16, 0, 3.44]]}, {"site": "O1", "mean": -2.69, "tensor": [[-2.65, 0, 0], [0, -2.89, 0], [0, 0, -2.51]]}, {"site": "O2", "mean": -2.56, "tensor": [[-2.67, 0, 0], [0, -2.69, 0], [0, 0, -2.33]]}, {"site": "O3", "mean": -2.62, "tensor": [[-2.84, 0, 0.15], [0, -2.66, 0], [0.19, 0, -2.34]]}, {"site": "S1", "mean": -2.73, "tensor": [[-3.57, 0, 0], [0, -2.62, 0], [0, 0, -2.0]]}, {"site": "S2", "mean": -1.09, "tensor": [[-0.24, 0, -0.15], [0, -1.65, 0], [-0.26, 0, -1.38]]}]}, "structure": {"cell": {"a": 8.155, "b": 3.775, "c": 12.082}, "sites": [["Y", "2a", 0, 0, 0], ["Y", "2b", 0.5, 0, 0.0175], ["Y", "4c", 0.2358, 0, 0.6865], ["O", "2a", 0, 0, 0.5925], ["O", "2b", 0.5, 0, 0.6198], ["O", "4c", 0.2449, 0, 0.0854], ["S", "2a", 0, 0, 0.3172], ["S", "4c", 0.3683, 0, 0.3521]], "relaxed_in": "r²SCAN", "starting_structure": "a calculated one, made by putting other elements into a structure from the Materials Project or the Crystallography Open Database and relaxing it with the learned potential PET-OMat"}, "ground_state": {"method": "r²SCAN", "program": "dft", "energy_above_hull_meV_per_atom": 27, "magnetic_order": "none"}, "run_times": {"this_property": ["HSE06 single point (11 atoms, 45 k-points): 11 s on 16 vCPUs (AMD EPYC).", "HSE06 DFPT permittivity and Born charges with their ground state (11 atoms, 45 k-points, further k-points of its own for the field's response): 2.3 min on 16 vCPUs (AMD EPYC).", "Together these used 39 vCPU-minutes."]}}